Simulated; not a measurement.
{"formula": "TiMn2Pt3", "space_group": "Cmmm", "property": "Bader charges", "method": {"name": "r²SCAN, with Bader's analysis of the density", "program": "our DFT code", "known_error": "In our tests on over 100 crystals, our DFT code's and VASP's mean charges of an element differed by 0.01 e in the median, and by about 0.3 e at most, in perchlorates, where our DFT code's match a calculation with all the electrons."}, "notes": ["Sites are numbered by element in the order of the structure's list, and are given only where an element's atoms differ by 0.05 e or more.", "A Bader charge is not an oxidation state: in a salt it's usually smaller, and in an alloy it also counts how the atoms share the space.", "Our own script averages the atoms' charges, and gives any maximum of the density on a bond between two like atoms of a non-metal or metalloid to those atoms.", "Electrons between the atoms, as in an electride, count as an atom's unless the density has a maximum there.", "The values leave out spin–orbit coupling.", "The remaining notes are on the crystal's structure and ground state.", "A non-collinear magnetic order, of which none was calculated, may be lower.", "r²SCAN can give a metal moments that are too large, or that the real one lacks, and can choose the wrong order.", "r²SCAN's large moments on Mn made several metals' volumes over 5% too large in our tests."], "values": {"mean_charges_e": {"Ti": 1.49, "Mn": 0.9, "Pt": -1.1}, "charges_of_unlike_sites_e": {"Mn1": 0.81, "Mn2": 0.9, "Mn3": 0.95, "Pt1": -1.05, "Pt2": -1.12}, "mean_basin_volumes_Å3": {"Ti": 9.4, "Mn": 10.5, "Pt": 19.8}}, "structure": {"cell": {"a": 4.01, "b": 12.055, "c": 7.424}, "sites": [["Ti", "4i", 0, 0.3346, 0], ["Mn", "2a", 0, 0, 0], ["Mn", "2d", 0, 0, 0.5], ["Mn", "4j", 0, 0.3356, 0.5], ["Pt", "4l", 0, 0.5, 0.2498], ["Pt", "8n", 0, 0.166, 0.2496]], "relaxed_in": "r²SCAN", "starting_structure": "a calculated one from the Alexandria database"}, "ground_state": {"method": "r²SCAN", "program": "our DFT code", "energy_above_hull_meV_per_atom": 20, "magnetic_order": "ferrimagnetic"}, "run_times": {"this_property": ["Our DFT code, r²SCAN single point with Bader charges (12 atoms, 480 k-points, spin-polarised): 70 s on 16 vCPUs (Intel Xeon)."]}}